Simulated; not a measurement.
{"formula": "RbScO2", "space_group": "P6_3/mmc", "property": "lattice thermal conductivity", "of": {"temperature_K": 300}, "method": {"name": "the phonons' Boltzmann equation with three-phonon, four-phonon and isotope scattering, and wave-like tunnelling between branches, on forces from r²SCAN", "program": "The DFT code, phono3py 4.13 and FourPhonon 1.3, with our own scripts for the force constants", "known_error": "In our test of r²SCAN near 300 K on 44 crystals that are bonded in three dimensions, it lay typically 13% above single crystals' measured values and 50% above polycrystals', and one in ten was off by a factor of 2."}, "notes": ["The conductivity is a mean over directions, for the perfect lattice as it is at 0 K, whether or not that survives to this temperature.", "The force constants were fitted to the forces in 78 randomly displaced supercells, with Born charges found by perturbation theory with r²SCAN.", "The strongest bonds set the cubic forces' share, which says little of a loosely held atom.", "The carriers' medians are weighted by the heat that each mode carries, and that of the free path needn't be the product of the other two. These medians follow whichever modes still carry the heat, so more scattering can raise them.", "Branches are counted from the lowest at each wavevector.", "The phonons' mesh has 1,445 wavevectors, and a listed mode's share of the heat is that of all its equivalent wavevectors together. The modes nearest Γ also stand for the longer waves that the mesh misses, so their shares, and those of the lowest frequencies, depend on the mesh.", "Tunnelling between branches is in the conductivity, and is left out of the shares of the heat and of the medians.", "Wavevectors q are in the reciprocal axes of the conventional cell.", "The remaining notes are on the crystal's structure and ground state.", "The gap in r²SCAN is typically 20 to 30% too narrow, by our tests."], "values": {"conductivity_W_per_m_K": 9.0, "conductivity_by_axis_W_per_m_K": {"a": 9.9, "b": 9.9, "c": 7.0}, "isotopically_pure_conductivity_W_per_m_K": 9.0, "conductivity_in_100_nm_grains_W_per_m_K": 6.4, "conductivity_by_axis_within_one_100_nm_grain_W_per_m_K": {"a": 7.8, "b": 7.8, "c": 3.5}, "frequency_below_which_heat_is_carried_in_100_nm_grains_cm-1": {"50%": 125, "90%": 298}, "percent_of_heat_by_the_lowest_three_branches_in_100_nm_grains": 32, "lattice_thermal_diffusivity_mm2_per_s": 3.8, "isochoric_heat_capacity_MJ_per_m3_K": 2.38, "heat_carriers": {"median_free_path_nm": 17, "median_speed_km_per_s": 3.4, "median_lifetime_ps": 6.9, "percent_of_heat_capacity_that_carries_half_the_heat": 2.8}, "frequency_below_which_heat_is_carried_cm-1": {"50%": 91, "90%": 257}, "percent_of_heat_by_frequency_cm-1": {"0 to 50": 26, "50 to 100": 27, "100 to 150": 21, "150 to 200": 8, "200 to 250": 7, "250 to 300": 4, "300 to 350": 3, "over 350": 4}, "percent_of_heat_by_branch": {"1": 13, "2": 16, "3": 17, "4": 8, "5": 9, "6": 6, "7 to 24": 31}, "modes_that_carry_the_most_heat": [{"branch": 2, "at": "q = (1/17, 0, 1/5)", "equivalent_wavevectors": 12, "frequency_cm-1": 36, "speed_km_per_s": 4.4, "lifetime_ps": 62, "percent_of_heat": 6.2}, {"branch": 3, "at": "q = (0, 0, 1/5)", "equivalent_wavevectors": 2, "frequency_cm-1": 35, "speed_km_per_s": 6.8, "lifetime_ps": 120, "percent_of_heat": 4.4}, {"branch": 3, "at": "q = (1/17, 0, 0)", "equivalent_wavevectors": 6, "frequency_cm-1": 47, "speed_km_per_s": 6.0, "lifetime_ps": 26, "percent_of_heat": 3.1}, {"branch": 3, "at": "q = (1/17, 0, 1/5)", "equivalent_wavevectors": 12, "frequency_cm-1": 52, "speed_km_per_s": 5.5, "lifetime_ps": 17, "percent_of_heat": 2.8}, {"branch": 2, "at": "q = (1/17, 0, 0)", "equivalent_wavevectors": 6, "frequency_cm-1": 29, "speed_km_per_s": 3.8, "lifetime_ps": 56, "percent_of_heat": 2.7}, {"branch": 1, "at": "q = (1/17, 0, 1/5)", "equivalent_wavevectors": 12, "frequency_cm-1": 32, "speed_km_per_s": 3.6, "lifetime_ps": 37, "percent_of_heat": 2.5}, {"branch": 2, "at": "q = (1/17, 0, 2/5)", "equivalent_wavevectors": 12, "frequency_cm-1": 51, "speed_km_per_s": 4.1, "lifetime_ps": 23, "percent_of_heat": 1.6}, {"branch": 1, "at": "q = (1/17, 1/17, 1/5)", "equivalent_wavevectors": 12, "frequency_cm-1": 46, "speed_km_per_s": 3.9, "lifetime_ps": 24, "percent_of_heat": 1.6}], "heat_capacity_weighted_anharmonic_linewidth_percent_of_frequency": 2.4, "cubic_forces_at_classical_thermal_displacements_percent_of_harmonic": 15, "four_phonon_percent_of_heat_carrying_phonons_scattering": 9, "tunnelling_percent_of_conductivity": 2}, "structure": {"cell": {"a": 3.249, "c": 12.786}, "sites": [["Rb", "2c", "1/3", "2/3", 0.25], ["Sc", "2a", 0, 0, 0], ["O", "4f", "1/3", "2/3", 0.584]], "relaxed_in": "r²SCAN", "starting_structure": "a measured one from the Crystallography Open Database"}, "ground_state": {"method": "r²SCAN", "program": "dft", "energy_above_hull_meV_per_atom": 0, "magnetic_order": "none"}, "notes_on_the_results": {"notes": ["The conductivity would be 11% higher without four-phonon scattering, and 2% lower in the relaxation-time approximation.", "Our own correction for the longest sound waves, which phono3py's mesh samples poorly, gives 9% of the conductivity.", "The grains' walls are taken to scatter every phonon. The conductivity in grains includes 0.22 W/(m K) of tunnelling, which was calculated again with the walls' scattering added to the modes' widths. The values by axis within one grain include tunnelling.", "By the fitted force constants, the lowest optical mode at Γ is 70 cm⁻¹, moving the atoms mostly perpendicular to c, with 100% of its kinetic energy on Rb; and the lowest mode of the waves that double the cell, at A, is 38 cm⁻¹, moving the atoms mostly perpendicular to c, with 53% of its kinetic energy on Rb, 29% on Sc and 19% on O. Under 40 cm⁻¹ the fit can be off by tens of cm⁻¹, and can hide a weak instability. A mode can be low because its atoms are heavy, so these shares needn't show which atom is held most loosely.", "A separate calculation of its harmonic spectrum, by frozen waves, found no imaginary mode at its own wavevectors."]}, "run_times": {"this_property": ["Drawing of randomly displaced supercells: 1 s on 4 vCPUs (AMD EPYC).", "r²SCAN single point, 82 runs: from 5 s (24 atoms, 8 k-points) to 63 s (40 atoms, 4 k-points) on 4 vCPUs, summing to 19 min.", "r²SCAN DFPT permittivity and Born charges with their ground state (8 atoms, 98 k-points, further k-points of its own for the field's response): 9 s on 4 vCPUs (Intel Xeon 6975P-C).", "phono3py and FourPhonon, phonon Boltzmann transport with three-phonon scattering and randomly sampled four-phonon processes, after a fit of force constants to given forces (8 atoms, 1,445 three-phonon q-points): 3.6 min on 16 vCPUs (Intel Xeon).", "Together these used 2.3 vCPU-hours."]}}